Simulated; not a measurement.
{"formula": "CaPbSn2S4", "space_group": "P2/m", "property": "relaxed structure and formation energy", "method": {"name": "r²SCAN+rVV10", "program": "dft"}, "notes": ["A learned potential took the relaxation's first steps, and DFT finished it. No distortion of lower symmetry was looked for, except any that an order of spins or orbitals brings, so the crystal may be unstable against one.", "The values with spin–orbit coupling rest on a further run, with no atom moved. All the others leave it out. In our tests on four compounds of Pb, formation energies lay 0.12 eV per atom below measured enthalpies on average without the coupling, and 0.03 below with it.", "The hull is built from a list of measured and predicted phases of these elements, in the same method. Most of those were relaxed by a learned potential and then loosely by DFT, which in a few left the potential's cell as it was.", "Without spin–orbit coupling, which lowers free atoms of Tl, Pb, Bi and Po, the cohesive energy is too high.", "A label such as Sn1 counts that element's sites, in the structure's order.", "The formation energy is relative to fcc Ca, fcc Pb, grey Sn and orthorhombic S₈.", "Our list of phases has no other structure of this formula, so none was compared.", "Its two gaps alone don't show whether spin–orbit coupling has inverted the bands.", "Without spin–orbit coupling, the gap in r²SCAN+rVV10 of a compound of Pb, Bi or Po can be far wider than the real one, as it is in PbTe and Bi₂Te₃.", "With spin–orbit coupling a gap in r²SCAN+rVV10 is usually too narrow, unless the bands are inverted, so it needn't be nearer the real one than the gap without."], "caution": "Some of these results are doubtful; see the notes after them.", "structure": {"cell": {"a": 7.128, "b": 4.102, "c": 7.134, "beta": 109.32}, "sites": [["Ca", "1a", 0, 0, 0], ["Pb", "1f", 0, 0.5, 0.5], ["Sn", "1e", 0.5, 0.5, 0], ["Sn", "1g", 0.5, 0, 0.5], ["S", "2m", 0.2524, 0, 0.76], ["S", "2n", 0.2462, 0.5, 0.2397]], "relaxed_in": "r²SCAN+rVV10", "before_relaxation": {"source": "a calculated one from the Alexandria database", "space_group": "P2/m", "cell": {"a": 7.193, "b": 4.142, "c": 7.195, "beta": 109.35}, "sites": [["Ca", "1a", 0, 0, 0], ["Pb", "1f", 0, 0.5, 0.5], ["Sn", "1e", 0.5, 0.5, 0], ["Sn", "1g", 0.5, 0, 0.5], ["S", "2m", 0.2522, 0, 0.7599], ["S", "2n", 0.246, 0.5, 0.2397]]}}, "values": {"formation_energy_eV_per_atom": -0.974, "energy_above_hull_meV_per_atom": 76, "cohesive_energy_eV_per_atom": 4.04, "band_gap_eV": 0.18, "gap_is_direct": false, "least_direct_gap_eV": 0.23, "density_g_per_cm3": 5.17, "volume_Å3_per_atom": 24.61, "magnetic_order": "none", "formation_energy_with_spin_orbit_eV_per_atom": -0.941, "band_gap_with_spin_orbit_eV": 0.08, "least_direct_gap_with_spin_orbit_eV": 0.13, "dimensions_of_bonding": 3, "is_polar": false, "nearest_neighbours_Å": {"Ca–S": 2.86, "Sn–S": 2.87, "Pb–S": 2.95}, "neighbours": {"Ca": "6 S (2 at 2.86 and 4 at 2.87 Å) [CaS₆ octahedron]", "Pb": "6 S at 2.95 Å [PbS₆ octahedron]", "Sn1": "6 S at 2.87 Å [SnS₆ octahedron]", "Sn2": "6 S at 2.95 Å [SnS₆ octahedron]", "S1": "1 Ca at 2.86 Å, 3 Sn (2 at 2.87 and 1 at 2.95 Å) and 2 Pb at 2.95 Å", "S2": "2 Ca at 2.87 Å, 3 Sn (1 at 2.87 and 2 at 2.95 Å) and 1 Pb at 2.95 Å"}, "lowest_mixture_of_other_formulas": [{"formula": "PbSnS2", "space_group": "Pmc2_1", "share_of_atoms": 0.5, "formation_energy_eV_per_atom": -0.598, "structure_is_from": "the Materials Project"}, {"formula": "CaS", "space_group": "Fm-3m", "share_of_atoms": 0.25, "formation_energy_eV_per_atom": -2.485, "structure_is_from": "the Materials Project"}, {"formula": "SnS", "space_group": "Pnma", "share_of_atoms": 0.25, "formation_energy_eV_per_atom": -0.522, "structure_is_from": "the Materials Project"}], "energy_above_that_mixture_meV_per_atom": 76}, "notes_on_the_results": {"notes": ["With a gap as narrow as this crystal's, r²SCAN+rVV10 can put the wrong valley lowest, as it does in Ge.", "Through its 6 S, Ca shares edges with 2 Ca, 4 Pb and 6 Sn, and corners with 6 Sn. Through its 6 S, Pb shares edges with 4 Ca, 2 Pb and 6 Sn, and corners with 6 Sn. Through its 6 S, Sn1 shares edges with 4 Ca, 2 Pb and 6 Sn, and corners with 6 Pb. Through its 6 S, Sn2 shares edges with 2 Ca, 4 Pb and 6 Sn, and corners with 6 Ca.", "No moments survive from a start with parallel spins.", "The band gap is indirect, from Γ to the zone-boundary point k = (0.5, 0.5, −0.5). The least direct gap lies at Γ. Here k is in the reciprocal axes of the conventional cell."], "on_the_method": {"known_error": "On compounds with a large volume per atom in our tests, it missed measured formation enthalpies by 0.06 eV per atom and volumes by 1.7% on average. Its competing phases and elements may have used any of our builds. Put on one zero, their energies agreed within 0.13 meV per atom in nine of ten, but about one magnetic run in fifty ended in another state."}}, "run_times": {"relaxation_and_ground_state": ["The learned potential PET-MAD, first guess at the structure, which DFT may not use (8 atoms): 11 s on 4 vCPUs (AMD EPYC).", "r²SCAN+rVV10 single point, 4 runs (8 atoms, 54 k-points): from 13 s to 21 s (spin-polarised) on 4 vCPUs (Intel Xeon), summing to 67 s.", "r²SCAN+rVV10 relaxation, 2 runs (8 atoms): 11 s (224 k-points, 4 steps) and 14 s (96 k-points, 5 steps) on 16 vCPUs (Intel Xeon).", "r²SCAN+rVV10 single point with band energies (8 atoms, 120 k-points, bands at 210 k-points): 13 s on 16 vCPUs (Intel Xeon).", "r²SCAN+rVV10 single point with band energies, 2 runs (8 atoms, 120 k-points): 15 s (bands at 5 k-points) and 23 s (bands at 30 k-points) on 4 vCPUs (Intel Xeon).", "r²SCAN+rVV10+SOC single point with band energies, 2 runs (8 atoms, 54 k-points): 8 s (bands at 10 k-points) and 18 s (with a search for the band edges over many further k-points) on 16 vCPUs (Intel Xeon).", "Together these used 25 vCPU-minutes."]}}